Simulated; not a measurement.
{"material": "amorphous Ge₂₉Ga₂₈Te₂₆Se₁₇", "nominal_atomic_percent": {"Ga": 28.0, "Ge": 29.0, "Se": 17.0, "Te": 26.0}, "how_its_cells_were_made": "A learned potential (a NEP) cooled 6 melts of about 100 atoms (starting temperature 1200 K) at 0.7 K/ps, under 0.3 GPa, and another, PET-MAD, annealed them. VASP, in r²SCAN+rVV10 without spin, then relaxed each glass's atoms and volume at 0 K. The melts were cooled under a load, which was chosen to bring six trial glasses near their measured densities. So fast a quench leaves more disorder than a real glass has, and the composition may really crystallise or unmix.", "cell": "Number 4 of 6. One cell's values scatter about the glass's.", "atoms_in_the_cell": {"Ga": 28, "Ge": 29, "Se": 17, "Te": 26}, "structure": {"method": "A learned potential's quench, last relaxed in r²SCAN+rVV10 by our DFT code.", "cubic_cell_side_angstrom": 14.076, "positions_angstrom": {"Ga": [[0.13, 2.68, 11.7], [5.23, 7.54, 1.86], [9.91, 10.28, 12.12], [6.46, 13.1, 5.24], [12.72, 9.47, 7.56], [6.8, 7.85, 9.01], [11.8, 4.64, 3.37], [10.47, 6.53, 10.29], [4.63, 1.9, 3.8], [2.33, 9.45, 2.59], [4.31, 6.63, 5.59], [13.93, 0.35, 12.61], [1.15, 6.27, 12.74], [0.26, 10.57, 13.69], [2.16, 5.27, 8.34], [12.89, 8.2, 1.79], [0.23, 6.6, 5.15], [8.95, 3.47, 0.8], [7.2, 11.59, 9.25], [1.1, 0.72, 3.97], [7.04, 10.97, 1.07], [12.04, 12.97, 2.32], [1.14, 9.55, 10.06], [3.96, 13.93, 13.75], [4.94, 5.44, 11.22], [7.84, 7.05, 12.9], [8.5, 0.48, 3.0], [7.04, 2.86, 6.97]], "Ge": [[4.83, 13.85, 11.46], [8.82, 9.12, 6.7], [5.87, 11.6, 11.3], [11.85, 0.97, 10.04], [9.2, 8.22, 8.97], [6.19, 3.67, 12.35], [4.77, 1.5, 1.33], [10.9, 0.82, 3.39], [6.04, 1.79, 10.72], [0.55, 13.29, 8.42], [3.17, 0.61, 5.28], [1.61, 13.72, 0.18], [4.45, 4.78, 8.94], [8.35, 4.64, 12.77], [1.15, 3.01, 7.71], [0.07, 2.43, 5.46], [5.17, 2.55, 8.5], [4.72, 3.67, 0.24], [5.77, 6.21, 7.52], [11.73, 1.9, 5.49], [12.87, 6.14, 9.86], [8.64, 1.25, 8.03], [3.12, 4.78, 12.81], [10.97, 8.44, 4.37], [11.95, 11.16, 13.23], [4.17, 9.9, 12.55], [1.36, 11.62, 1.63], [3.16, 1.38, 7.68], [5.61, 5.16, 1.97]], "Se": [[8.99, 4.64, 10.45], [8.58, 7.95, 4.7], [13.29, 13.0, 10.5], [6.91, 1.45, 4.73], [7.62, 5.08, 6.53], [11.15, 6.58, 2.13], [0.23, 8.63, 3.73], [2.51, 2.85, 11.47], [0.13, 4.47, 3.95], [10.06, 7.88, 12.48], [2.07, 7.04, 6.61], [1.89, 11.06, 11.85], [13.7, 8.18, 13.6], [13.37, 2.81, 9.29], [6.01, 7.68, 11.36], [7.19, 13.4, 7.57], [0.01, 12.54, 3.57]], "Te": [[7.54, 1.16, 0.7], [10.85, 10.81, 6.14], [8.1, 11.94, 3.43], [9.7, 10.82, 9.57], [7.97, 4.67, 2.88], [3.19, 13.33, 9.27], [2.32, 7.27, 10.38], [7.6, 8.39, 1.16], [2.97, 7.84, 0.62], [11.25, 10.42, 1.7], [1.06, 10.66, 7.6], [8.54, 0.91, 10.6], [4.54, 8.85, 4.08], [1.4, 1.83, 1.63], [12.2, 7.02, 6.63], [12.93, 4.88, 12.43], [4.51, 11.5, 0.74], [3.91, 4.52, 3.93], [12.69, 8.97, 10.21], [8.03, 11.99, 12.93], [4.06, 12.3, 5.0], [11.46, 2.7, 1.58], [11.06, 0.26, 7.45], [10.47, 4.11, 5.54], [6.32, 10.0, 7.35], [11.58, 13.72, 13.8]]}}, "density": {"method": "The volume that VASP's r²SCAN+rVV10 gave after the learned potential's quench.", "known_error": "It was about 4% under the measured density in 32 chalcogenide glasses and films.", "g_per_cm3": 5.19}, "thermal_conductivity": {"method": "Calculated by the harmonic theory of Allen and Feldman, in r²SCAN+rVV10 without spin, by our plane-wave PAW DFT code. That relaxed the cell's atoms again at its volume, to 0.003 eV/Å, and found its force constants by perturbation theory, at 420 eV and Γ. They were interpolated to 4×4×4 wavevectors, with the long-ranged forces of the Born charges. A mode's diffusivity sums its couplings to the others by the heat flux, and we gave that sum's delta function a Gaussian's standard deviation of 0.43 meV, which is four spacings of the lower half of the modes. The modes have Bose–Einstein statistics, and the structure is frozen at every temperature. Anharmonicity, the long free paths of sound waves, any electrons' heat and a film's interfaces are left out.", "known_error": "It usually reads low, and it failed its check on changes. For about 35 chalcogenide glasses and films at room temperature, it gave a median of about 0.75 of the measured value, and 0.6 to 1.15 for eight in ten. Most bulk selenides read about 0.7, as did Ge₂Sb₂Te₅, the best-measured film, while one laboratory's films and two Te-rich glasses mostly read high. It followed the changes among bulk Ge–Ga–Se glasses, but among like tellurides it did worse than assuming none. Other temperatures are unchecked, and many such glasses soften or crystallise below 600 K.", "at_300_k_w_per_m_k": 0.205, "along_x_y_and_z_at_300_k_w_per_m_k": [0.193, 0.218, 0.204], "by_temperature_w_per_m_k": {"100 K": 0.182, "150 K": 0.195, "200 K": 0.201, "250 K": 0.203, "300 K": 0.205, "400 K": 0.207, "500 K": 0.207, "600 K": 0.208}}, "dielectric_response": {"method": "Perturbation theory in r²SCAN+rVV10 by our DFT code, on one shifted k-point, with the ions' part from the harmonic modes at Γ. One soft mode can dominate that part in a cell.", "known_error": "These weren't checked against measurements, and defect levels in a quenched cell's gap can inflate them. In 99 chalcogenide cells the electronic constant was a median 6% above that of a method in VASP, and the static one 9%. In this cell, the program warned that the k-points may be too few for this response.", "electronic_dielectric_constant": 13.8, "static_dielectric_constant": 20.2, "mean_born_charges_e": {"Ga": 2.3, "Ge": 0.81, "Se": -2.29, "Te": -1.89}}, "run_times": ["r²SCAN+rVV10 relaxation, perturbation theory with a field and Allen–Feldman sums in our DFT code (100 atoms): 3,490 s on 16 vCPUs (AMD EPYC)."]}